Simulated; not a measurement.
{"formula": "Hf4InC3", "space_group": "P6_3/mmc", "property": "relaxed structure and formation energy", "method": {"name": "r²SCAN", "program": "dft", "known_error": "On alloys and other crystals with few anions or none in our tests, it missed measured formation enthalpies by 0.05 eV per atom and volumes by 1.5% on average. Its competing phases and elements may have used any of our builds. Put on one zero, their energies agreed within 0.13 meV per atom in nine of ten, but about one magnetic run in fifty ended in another state."}, "notes": ["A learned potential took the relaxation's first steps, and DFT finished it. No distortion of lower symmetry was looked for, except any that an order of spins or orbitals brings, so the crystal may be unstable against one.", "The values with spin–orbit coupling rest on a further run, with no atom moved. All the others leave it out.", "The hull is built from a list of measured and predicted phases of these elements, in the same method. Most of those were relaxed by a learned potential and then loosely by DFT, which in a few left the potential's cell as it was.", "In our tests the cohesive energies of 22 transition metals missed by 0.4 eV per atom on average, and a compound carries its elements' errors in proportion.", "The states at the Fermi level are averaged over about 0.1 eV.", "A label such as Hf1 counts that element's sites, in the structure's order.", "Our list of phases has no other structure of this formula, so none was compared."], "values": {"formation_energy_eV_per_atom": -0.972, "energy_above_hull_meV_per_atom": 0, "cohesive_energy_eV_per_atom": 7.31, "band_gap_eV": 0.0, "states_at_fermi_level_per_eV_per_atom": 0.19, "unenhanced_sommerfeld_coefficient_mJ_per_K2_per_mol_of_atoms": 0.45, "density_g_per_cm3": 11.92, "volume_Å3_per_atom": 15.06, "magnetic_order": "none", "formation_energy_with_spin_orbit_eV_per_atom": -0.974, "band_gap_with_spin_orbit_eV": 0.0, "states_at_fermi_level_with_spin_orbit_per_eV_per_atom": 0.19, "dimensions_of_bonding": 3, "is_polar": false, "nearest_neighbours_Å": {"Hf–C": 2.22, "Hf–In": 3.14}, "neighbours": {"Hf1": "3 C at 2.22 Å, 3 In at 3.14 Å and 9 Hf (3 at 3.21 and 6 at 3.31 Å)", "Hf2": "6 C (3 at 2.30 and 3 at 2.40 Å) and 12 Hf (3 at 3.20, 3 at 3.21 and 6 at 3.31 Å) [HfC₆ octahedron]", "In": "6 Hf at 3.14 Å and 6 In at 3.31 Å [anticuboctahedron]", "C1": "6 Hf at 2.30 Å", "C2": "6 Hf (3 at 2.22 and 3 at 2.40 Å)"}, "lowest_mixture_of_other_formulas": [{"formula": "Hf3InC2", "space_group": "P6_3/mmc", "share_of_atoms": 0.75, "formation_energy_eV_per_atom": -0.935, "structure_is_from": "Alexandria"}, {"formula": "HfC", "space_group": "Fm-3m", "share_of_atoms": 0.25, "formation_energy_eV_per_atom": -1.086, "structure_is_from": "the Materials Project"}], "energy_above_that_mixture_meV_per_atom": 0}, "structure": {"cell": {"a": 3.31, "c": 25.389}, "sites": [["Hf", "4e", 0, 0, 0.152], ["Hf", "4f", "1/3", "2/3", 0.0505], ["In", "2c", "1/3", "2/3", 0.25], ["C", "2a", 0, 0, 0], ["C", "4f", "1/3", "2/3", 0.6076]], "relaxed_in": "r²SCAN", "before_relaxation": {"source": "a guess, made by putting other elements into another crystal's structure, and relaxing or resizing it with learned potentials", "space_group": "P6_3/mmc", "cell": {"a": 3.3, "c": 25.403}, "sites": [["Hf", "4e", 0, 0, 0.1523], ["Hf", "4f", "1/3", "2/3", 0.0512], ["In", "2c", "1/3", "2/3", 0.25], ["C", "2a", 0, 0, 0], ["C", "4f", "1/3", "2/3", 0.6074]]}}, "notes_on_the_results": {"notes": ["Through its 3 C, Hf1 shares edges with 3 Hf, and corners with 9 Hf (Hf–C–Hf 96 to 173°). Through its 6 C, Hf2 shares edges with 12 Hf, and corners with 6 Hf (Hf–C–Hf 173 to 180°). That count leaves out In.", "The formation energy is relative to hcp Hf, tetragonal In and graphite.", "The relaxed crystal is itself among the listed phases, one built by analogy with a form of Hf₄C₃As.", "No lower state came from starting with parallel spins."]}, "run_times": {"relaxation_and_ground_state": ["The learned potential PET-MAD, first guess at the structure, which DFT may not use (16 atoms): 16 s on 4 vCPUs (AMD EPYC).", "r²SCAN single point, 5 runs (16 atoms): from 23 s (49 k-points, spin-polarised) to 47 s (242 k-points, spin-polarised, light settings) on 4 vCPUs (Intel Xeon), summing to 3.0 min.", "r²SCAN relaxation (16 atoms, 242 k-points, 4 steps): 13 s on 16 vCPUs (Intel Xeon).", "r²SCAN single point with band energies (16 atoms, 288 k-points, bands at 106 k-points): 12 s on 16 vCPUs (AMD EPYC).", "r²SCAN single point with density of states (16 atoms, 162 k-points, 1,296-point k-mesh for the density of states): 30 s on 16 vCPUs (Intel Xeon).", "r²SCAN+SOC single point with density of states (16 atoms, 162 k-points, 1,296-point k-mesh for the density of states): 34 s on 16 vCPUs (AMD EPYC).", "Together these used 37 vCPU-minutes."]}}